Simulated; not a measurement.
{"formula": "In2Sn2O7", "space_group": "Fd-3m", "property": "refractive index and optical absorption", "method": {"name": "r²SCAN by independent particles, moved to HSE06's gap, without excitons, local fields, phonons or spin–orbit coupling", "program": "dft", "known_error": "In our tests on 54 crystals with direct gaps over 1.2 eV, it missed the refractive index measured below the gap by 3% on average, while Abbe numbers were about a quarter too high, and absorption near the edge was often only half the measured."}, "notes": ["The onsets share the error of HSE06's gap. In our tests on 31 oxides and halides of Zn, Cd, Ga, In, Ge, Sn or Sb, HSE06's gap was nearly always narrower than the measured one, by 0.55 eV on average.", "The remaining notes are on the crystal's structure and ground state.", "The gap of an oxide of Zn, Cd, In or tetravalent Sn in r²SCAN is often half the real one."], "caution": "Some of these results are doubtful; see the notes after them.", "structure": {"origin_choice": 2, "cell": {"a": 10.235}, "sites": [["In", "16c", 0, 0, 0], ["Sn", "16d", 0.5, 0.5, 0.5], ["O", "8a", 0.125, 0.125, 0.125], ["O", "48f", 0.4087, 0.125, 0.125]], "relaxed_in": "r²SCAN", "starting_structure": "a calculated one from the Alexandria database"}, "values": {"refractive_index_at_long_wavelengths": 2.04, "electronic_permittivity": 4.15, "refractive_index_at_589_nm": 2.11, "abbe_number": null, "onset_of_direct_absorption_at_1_per_μm_eV": 2.97, "onset_above_band_gap_eV": 0.99, "onset_of_direct_absorption_at_10_per_μm_eV": 4.01, "direct_absorption_at_589_nm_per_μm": 0, "efficiency_of_an_ideal_solar_cell_0.5_μm_thick_by_direct_absorption_percent": 3.1}, "ground_state": {"method": "r²SCAN", "program": "dft", "energy_above_hull_meV_per_atom": 100, "magnetic_order": "none"}, "notes_on_the_results": {"notes": ["Every transition is moved up by 0.90 eV, which makes the least direct gap 1.98 eV, as in HSE06. That is also its band gap.", "The transition across r²SCAN's least direct gap, at Γ, is forbidden or nearly so: its Kane energy 2|p|²/m is under 0.01 eV. The first transition at that point whose mean Kane energy is 1 eV or more lies 0.99 eV higher.", "Direct absorption that is under 1 per μm, but can still matter in a thick piece, begins at the least direct gap of 1.98 eV.", "Up to 9 eV, the mean ε₂, smoothed, has peaks of 2.4 at 7.0 eV and 5.2 at 8.0 eV.", "The index rises by 0.0687 from 656 to 486 nm, for an Abbe number of 16.1, which doesn't count, since the crystal absorbs at or near those wavelengths.", "Sunlight (AM1.5G) offers 15.0 mA/cm² above the band gap of 1.98 eV, of which a film 500 nm thick on a mirror, with no reflection at its front, absorbs 2.0. With only the radiative loss of a perfect absorber with that gap, a film's efficiency would be 3.1%."]}, "run_times": {"this_property": ["HSE06 single point (22 atoms, 4×4×4 k-mesh): 26 s on 16 vCPUs (AMD EPYC).", "r²SCAN single point with independent-particle optics, 2 runs (22 atoms, 4×4×4 k-mesh): 11 s (1 k-point for the optics, 28 empty bands) and 3.7 min (61 empty bands) on 4 vCPUs (AMD EPYC).", "Together these used 23 vCPU-minutes."]}}